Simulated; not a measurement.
{"material": "amorphous SiO₂/largely crystalline HfO₂ with an oxide layer of 75% Tl and 25% Lu", "family": "dipole layers between amorphous silica and largely crystalline hafnia", "design": {"dopant": "Tl", "codopant": "Lu", "share": 25}, "added_cations_1e14_per_cm2": {"Lu": 1.81, "Tl": 5.44}, "method": "Learned potentials made this structure. NEP89 quenched the two films, and PET-MAD relaxed them, and then, with every mass set to 25 u, melted the middle of the stack at 5000 K, held it at 3200 K for 4.5 ps, cooled it to 1400 K in 9 ps and then to 100 K, and relaxed it. r²SCAN at 500 eV (PAW, Γ point, dipole correction) then relaxed it for up to 12 steps, towards 0.12 eV/Å. Atoms tagged 0 stayed where the potentials put them, and those tagged 2 moved as one body. The undoped stacks' and crystalline oxides' values were calculated beforehand in the DFT code, with the same PAW files. A threshold shift is the vacuum step of a blank, which is the same stack with a layer of HfO₂, less this stack's.", "check_against_measurements": "This method missed its check: for six elements, differences between mean shifts were 0.32 V off, where 0.25 was allowed and predicting no change gives 0.44. That supports a large change's direction, and not its size. The other quantities are unchecked. No measured shift was compared for Lu. No measured shift was compared for Tl.", "limits": "There is no silicon channel, gate metal or fixed charge, and the layer was put at the interface by hand. The potentials have no explicit long-range electrostatics. PET-MAD's energies favour large dipoles more than r²SCAN's do, so it probably exaggerates differences between layers. The slab's free faces can set its gap. The melt's height is fixed by an assumed volume for each oxide, which the added thickness mostly repeats.", "note": "This is one small glass. Its step scatters from glass to glass by 0.6 to 1.2 V, depending on the layer, so only the mean of many is a prediction. A state's shares are as the DFT code divides it among the atoms, and another division would give other shares.", "zero_of_the_shifts": "The blank only adds HfO₂ to HfO₂, which should shift nothing, yet its vacuum step lies 0.26 ± 0.05 V from that of the stack with no layer, for an unknown cause. So the zero of these shifts is unsure by about that much, and those from the blank were mostly more negative than the measured ones.", "threshold_shift_of_all_cells_V": {"mean": -0.872, "standard_error": 0.071, "cells": 125, "mean_from_the_stack_with_no_layer": -0.607}, "r2SCAN": {"vacuum_step_hafnia_less_silica_eV": -0.209, "slab_gap_eV": 3.566, "highest_filled_state_shares": {"O": 0.69, "Si": 0.01, "Hf": 0.03, "Tl": 0.27, "Lu": 0.01}, "lowest_empty_state_shares": {"O": 0.32, "Si": 0.02, "Hf": 0.03, "Tl": 0.63, "Lu": 0.01}, "threshold_shift_V": -1.13, "largest_force_left_eV_per_angstrom": 0.073, "dopants": {"Lu": {"effective_coordination_number": 5.6, "oxygen_bond_angstrom": 2.208, "share_of_its_oxygens_on_Si": 0.33, "share_of_its_oxygens_on_Hf": 0.67}, "Tl": {"effective_coordination_number": 3.34, "oxygen_bond_angstrom": 2.63, "share_of_its_oxygens_on_Si": 0.61, "share_of_its_oxygens_on_Hf": 0.5}}, "Si_O_Si_bridges": 44, "oxygens_on_one_Si": 8, "O_O_bonds": 0}, "structure_from_the_learned_potentials": {"cell_angstrom": [10.5, 10.5, 29.0], "elements": "O Si O O O O Si O O O Si O O O Si O O Si O Si O Si O O O Si O Si Si O Si Si O O O O Si O O O O O Si O O O O O Si Si Si Si O O O O O O O O Si O O Si Si Si O O Si O Si O Hf O O O Hf Hf Hf O O O Hf Hf O O O Hf Hf O O Hf O O O O Hf O O Hf Hf Hf O O O O O O Hf O Hf O O O O O Hf O Hf Hf O Hf O Hf O O O O O O Hf O Hf O O O O O Hf Hf O O O O O Tl O Tl O O O Tl Tl Lu Lu Tl Tl O", "tags": "10101111011001011011101010001011110111000010000100101010010000010110110022222221112212211212111112211222112221112121212121212121221122121211121111111111111111", "positions_angstrom": [[4.582, 5.06, 14.253], [9.276, 6.598, 8.736], [1.725, 10.479, 10.668], [2.996, 5.014, 5.019], [8.433, 3.409, 9.976], [7.954, 10.183, 13.239], [3.901, 5.025, 10.879], [7.058, 4.138, 14.363], [1.563, 6.036, 6.75], [8.591, 6.148, 10.14], [1.282, 1.036, 11.839], [9.256, 2.443, 7.304], [2.486, 1.594, 8.744], [9.759, 4.202, 14.573], [8.118, 1.306, 7.193], [8.554, 0.92, 10.897], [4.255, 3.617, 11.553], [5.619, 5.34, 8.29], [4.144, 1.033, 10.726], [2.993, 0.441, 9.772], [8.445, 4.751, 12.315], [3.418, 9.474, 7.273], [2.687, 3.086, 14.392], [8.483, 7.932, 8.218], [4.85, 1.776, 13.162], [4.455, 5.193, 5.722], [5.246, 6.572, 5.36], [1.819, 4.564, 6.086], [4.905, 2.159, 11.585], [4.248, 5.209, 7.38], [3.384, 1.743, 13.986], [1.186, 3.795, 10.108], [6.293, 5.964, 16.097], [0.077, 4.739, 10.846], [0.328, 7.123, 8.682], [6.579, 6.741, 13.632], [8.804, 0.804, 12.522], [2.532, 4.7, 10.054], [0.644, 3.569, 8.591], [4.739, 2.2, 7.436], [10.146, 8.079, 6.308], [4.772, 8.794, 6.697], [8.959, 4.692, 10.811], [6.522, 4.073, 7.771], [7.016, 1.912, 6.159], [3.622, 9.763, 8.876], [6.17, 6.789, 7.818], [6.365, 2.263, 10.952], [5.922, 2.996, 6.68], [5.887, 7.631, 6.444], [7.66, 1.96, 10.06], [8.675, 8.676, 6.792], [3.747, 0.842, 15.265], [8.685, 10.321, 6.841], [1.247, 2.489, 11.078], [0.257, 4.085, 5.983], [2.465, 3.141, 6.608], [3.687, 6.152, 12.046], [2.119, 8.528, 7.126], [7.323, 1.287, 8.607], [10.026, 3.853, 7.437], [3.101, 0.407, 6.54], [5.366, 3.873, 5.42], [6.125, 5.499, 14.556], [0.922, 7.451, 7.189], [8.499, 3.833, 13.675], [8.491, 2.266, 13.227], [9.201, 5.213, 7.837], [3.372, 6.004, 13.707], [5.134, 5.39, 9.843], [3.167, 1.871, 7.288], [7.318, 8.254, 5.954], [9.807, 2.364, 22.451], [8.452, 9.367, 23.912], [3.201, 5.863, 23.922], [8.452, 5.863, 23.913], [9.82, 5.862, 22.445], [7.15, 4.111, 23.551], [9.82, 9.364, 22.443], [9.629, 5.87, 20.318], [1.828, 5.629, 19.807], [9.39, 9.368, 20.323], [1.905, 7.613, 23.552], [7.157, 7.614, 23.543], [4.374, 3.971, 18.289], [8.393, 0.627, 21.961], [6.002, 2.365, 23.98], [0.259, 2.167, 18.517], [8.062, 7.715, 19.787], [3.144, 4.106, 21.97], [1.866, 2.622, 19.773], [1.897, 0.615, 23.559], [9.981, 4.123, 18.325], [6.521, 7.89, 18.185], [6.844, 9.447, 20.109], [3.968, 9.345, 20.069], [5.447, 9.502, 18.533], [0.75, 2.364, 23.981], [5.672, 4.111, 22.167], [2.52, 7.66, 16.633], [3.2, 4.162, 19.88], [4.568, 5.864, 22.449], [0.424, 4.111, 22.168], [6.012, 5.869, 23.971], [9.208, 7.318, 18.153], [9.618, 2.326, 20.313], [3.156, 7.616, 21.967], [5.671, 0.618, 22.167], [4.555, 2.365, 22.458], [4.066, 1.002, 18.247], [2.937, 0.848, 19.902], [7.09, 2.349, 20.161], [6.013, 9.362, 23.973], [1.479, 9.328, 16.114], [5.682, 7.615, 22.155], [9.283, 0.908, 18.152], [7.15, 0.616, 23.55], [3.863, 6.895, 18.038], [4.567, 9.365, 22.451], [0.245, 6.109, 18.548], [3.193, 2.366, 23.94], [3.007, 7.362, 19.791], [8.394, 4.104, 21.963], [2.552, 0.371, 16.803], [0.76, 5.867, 23.975], [1.512, 7.823, 18.54], [3.201, 9.366, 23.923], [4.383, 2.373, 20.367], [0.424, 0.618, 22.168], [3.142, 0.627, 21.972], [5.736, 2.423, 18.705], [3.892, 9.232, 17.087], [1.899, 4.111, 23.558], [8.444, 2.365, 23.93], [4.361, 5.859, 20.354], [0.434, 7.614, 22.158], [7.031, 3.861, 18.145], [8.407, 7.616, 21.958], [8.201, 0.535, 19.835], [8.317, 4.124, 19.77], [1.506, 0.348, 18.661], [0.76, 9.361, 23.974], [3.393, 7.336, 14.694], [7.158, 5.845, 19.834], [2.411, 0.933, 12.965], [6.609, 1.384, 15.149], [1.852, 5.484, 13.826], [7.001, 8.254, 11.714], [1.291, 5.902, 16.698], [6.606, 0.618, 18.178], [1.265, 2.152, 16.704], [0.204, 6.871, 12.889], [9.573, 10.136, 16.062], [5.766, 5.762, 18.151], [1.192, 4.072, 15.423], [5.529, 8.716, 14.874], [8.562, 7.013, 15.773], [10.423, 0.604, 12.576]]}, "structure_after_r2SCAN": {"cell_angstrom": [10.5, 10.5, 29.0], "elements": "O Si O O O O Si O O O Si O O O Si O O Si O Si O Si O O O Si O Si Si O Si Si O O O O Si O O O O O Si O O O O O Si Si Si Si O O O O O O O O Si O O Si Si Si O O Si O Si O Hf O O O Hf Hf Hf O O O Hf Hf O O O Hf Hf O O Hf O O O O Hf O O Hf Hf Hf O O O O O O Hf O Hf O O O O O Hf O Hf Hf O Hf O Hf O O O O O O Hf O Hf O O O O O Hf Hf O O O O O Tl O Tl O O O Tl Tl Lu Lu Tl Tl O", "tags": "10101111011001011011101010001011110111000010000100101010010000010110110022222221112212211212111112211222112221112121212121212121221122121211121111111111111111", "positions_angstrom": [[4.751, 4.877, 14.104], [9.276, 6.598, 8.736], [1.784, 10.47, 10.682], [2.996, 5.014, 5.019], [8.493, 3.382, 9.975], [8.001, 10.032, 13.112], [3.949, 4.948, 10.88], [7.214, 3.969, 14.391], [1.563, 6.036, 6.75], [8.609, 6.121, 10.146], [1.32, 1.023, 11.845], [9.256, 2.443, 7.304], [2.486, 1.594, 8.744], [9.913, 3.88, 14.536], [8.118, 1.306, 7.193], [8.653, 0.848, 10.813], [4.328, 3.55, 11.555], [5.619, 5.34, 8.29], [4.205, 1.025, 10.685], [3.025, 0.45, 9.773], [8.574, 4.641, 12.339], [3.418, 9.474, 7.273], [3.025, 2.94, 14.624], [8.483, 7.932, 8.218], [4.964, 1.639, 13.146], [4.455, 5.193, 5.722], [5.246, 6.572, 5.36], [1.819, 4.564, 6.086], [4.987, 2.097, 11.595], [4.248, 5.209, 7.38], [3.543, 1.586, 14.029], [1.213, 3.772, 10.102], [6.334, 5.784, 16.061], [0.136, 4.767, 10.81], [0.328, 7.123, 8.682], [6.781, 6.55, 13.618], [8.868, 0.666, 12.439], [2.596, 4.61, 10.035], [0.644, 3.569, 8.591], [4.739, 2.2, 7.436], [10.146, 8.079, 6.308], [4.772, 8.794, 6.697], [9.018, 4.667, 10.816], [6.522, 4.073, 7.771], [7.016, 1.912, 6.159], [3.622, 9.763, 8.876], [6.17, 6.789, 7.818], [6.452, 2.2, 10.977], [5.922, 2.996, 6.68], [5.887, 7.631, 6.444], [7.73, 1.926, 10.062], [8.675, 8.676, 6.792], [3.847, 0.505, 15.176], [8.685, 10.321, 6.841], [1.217, 2.468, 11.071], [0.257, 4.085, 5.983], [2.465, 3.141, 6.608], [3.73, 6.075, 12.034], [2.119, 8.528, 7.126], [7.323, 1.287, 8.607], [10.026, 3.853, 7.437], [3.101, 0.407, 6.54], [5.366, 3.873, 5.42], [6.258, 5.315, 14.513], [0.922, 7.451, 7.189], [8.618, 3.642, 13.646], [8.508, 2.111, 13.132], [9.201, 5.213, 7.837], [3.487, 5.808, 13.697], [5.163, 5.357, 9.84], [3.167, 1.871, 7.288], [7.318, 8.254, 5.954], [9.965, 2.091, 22.434], [8.61, 9.095, 23.894], [3.359, 5.59, 23.904], [8.61, 5.59, 23.896], [9.978, 5.59, 22.427], [7.308, 3.838, 23.533], [9.978, 9.092, 22.425], [9.79, 5.599, 20.298], [1.993, 5.355, 19.79], [9.539, 9.1, 20.294], [2.063, 7.34, 23.534], [7.315, 7.341, 23.525], [4.523, 3.703, 18.272], [8.551, 0.355, 21.944], [6.16, 2.093, 23.962], [0.422, 1.893, 18.498], [8.208, 7.456, 19.781], [3.302, 3.833, 21.953], [2.025, 2.357, 19.736], [2.055, 0.343, 23.541], [10.137, 3.859, 18.3], [6.663, 7.628, 18.189], [6.984, 9.191, 20.114], [4.128, 9.081, 20.057], [5.606, 9.246, 18.539], [0.908, 2.091, 23.963], [5.83, 3.838, 22.149], [2.658, 7.407, 16.646], [3.356, 3.885, 19.872], [4.726, 5.591, 22.431], [0.582, 3.838, 22.151], [6.17, 5.596, 23.954], [9.383, 7.092, 18.144], [9.77, 2.052, 20.285], [3.314, 7.343, 21.95], [5.829, 0.345, 22.149], [4.713, 2.092, 22.44], [4.213, 0.755, 18.213], [3.098, 0.581, 19.878], [7.24, 2.102, 20.137], [6.171, 9.089, 23.955], [1.597, 9.064, 16.134], [5.84, 7.342, 22.137], [9.452, 0.608, 18.151], [7.308, 0.344, 23.532], [4.004, 6.625, 18.02], [4.725, 9.092, 22.433], [0.407, 5.846, 18.567], [3.351, 2.094, 23.922], [3.169, 7.09, 19.784], [8.552, 3.832, 21.945], [2.69, 0.112, 16.777], [0.918, 5.594, 23.958], [1.661, 7.56, 18.558], [3.359, 9.094, 23.905], [4.544, 2.102, 20.344], [0.582, 0.345, 22.15], [3.3, 0.354, 21.954], [5.893, 2.164, 18.678], [4.008, 8.975, 17.115], [2.057, 3.838, 23.54], [8.602, 2.093, 23.913], [4.526, 5.586, 20.325], [0.592, 7.342, 22.141], [7.195, 3.606, 18.107], [8.565, 7.343, 21.94], [8.35, 0.277, 19.835], [8.477, 3.856, 19.744], [1.66, 0.082, 18.646], [0.918, 9.088, 23.956], [3.518, 7.095, 14.721], [7.325, 5.577, 19.819], [2.451, 1.012, 12.963], [6.835, 1.015, 15.065], [1.986, 5.227, 13.802], [6.895, 8.131, 11.761], [1.42, 5.649, 16.697], [6.768, 0.354, 18.173], [1.418, 1.899, 16.696], [0.45, 6.796, 12.882], [9.618, 9.425, 16.471], [5.906, 5.493, 18.16], [1.343, 3.823, 15.45], [5.824, 8.352, 15.148], [8.857, 6.359, 15.733], [10.483, 0.504, 12.554]]}, "run_times": ["melt and quench of 2 cells with the learned potential PET-MAD, 64 runs (158 atoms): 1,978 to 5,809 s each on 4 vCPUs (AMD EPYC, Intel Xeon).", "r²SCAN relaxation, 126 runs (158 atoms): 113 to 1,008 s each on 16 vCPUs (AMD EPYC, Intel Xeon).", "HSE06 single point, 3 runs (158 atoms): 393 to 486 s each on 16 vCPUs (AMD EPYC)."]}